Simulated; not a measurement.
{"formula": "BeAl2O4", "space_group": "Pnma", "property": "the gap in a hybrid made for molecules, with unscreened exchange at long range", "method": {"name": "a long-range corrected hybrid, starting from the crystal as relaxed in r²SCAN", "program": "dft", "settings": {"hybrid": "LC-wPBE"}, "run_in": "LC-ωPBE", "as_run": ["The DFT code calculated the crystal as relaxed in r²SCAN, with no atom moved, in LC-ωPBE, which has no exact exchange at short range and 100% at long range, on PBE."], "in_general": "CAM-B3LYP (Yanai et al., 2004) and LC-ωPBE (Vydrov and Scuseria, 2006) lack a crystal's screening. Spin–orbit coupling and zero-point motion are left out. Allowing for those, in our tests CAM-B3LYP's gaps were 1 to 3 eV too wide in semiconductors and main-group oxides, and LC-ωPBE's 4 to 5, reaching 5 and 7 with partly filled d shells. CAM-B3LYP was within about 1 eV in alkali halides and alkaline-earth fluorides. The DFT code gives the levels and the moments. Our own scripts find the band edges, taking levels between the k-mesh's points from a like hybrid of shorter range."}, "notes": ["The DFT code calculated the crystal as relaxed in r²SCAN, with no atom moved, in LC-ωPBE, which has no exact exchange at short range and 100% at long range, on PBE."], "structure": {"cell": {"a": 9.403, "b": 5.473, "c": 4.422}, "sites": [["Be", "4c", 0.0925, 0.25, 0.4328], ["Al", "4a", 0, 0, 0], ["Al", "4c", 0.2726, 0.25, 0.9949], ["O", "4c", 0.0903, 0.25, 0.7868], ["O", "4c", 0.4333, 0.25, 0.241], ["O", "8d", 0.1632, 0.0157, 0.2568]], "relaxed_in": "r²SCAN", "starting_structure": "a measured one from the Crystallography Open Database"}, "values": {"band_gap_by_LC-ωPBE_in_eV": 14.12}, "notes_on_the_results": {"notes": ["Band gap (LC-ωPBE): 14.12 eV, direct, at Γ. r²SCAN's own gap is 7.35 eV, and direct."]}, "run_times": {"this_calculation": ["LC-ωPBE single point (28 atoms, 30 k-points): 30 s on 16 vCPUs (Intel Xeon).", "The DFT code, double-range-separated hybrid single point with band energies (28 atoms, 30 k-points, bands at 4 k-points): 49 s on 16 vCPUs (AMD EPYC).", "Together these used 21 vCPU-minutes."]}}